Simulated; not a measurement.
{"formula": "Sc3HfTi2N6", "space_group": "C2/m", "property": "Bader charges", "method": {"name": "r²SCAN, with Bader's analysis of the density", "program": "our DFT code", "known_error": "In our tests on over 100 crystals, our DFT code's and VASP's mean charges of an element differed by 0.01 e in the median, and by about 0.3 e at most, in perchlorates, where our DFT code's match a calculation with all the electrons."}, "notes": ["A Bader charge is not an oxidation state: in a salt it's usually smaller, and in an alloy it also counts how the atoms share the space.", "Our own script averages the atoms' charges, and gives any maximum of the density on a bond between two like atoms of a non-metal or metalloid to those atoms.", "Electrons between the atoms, as in an electride, count as an atom's unless the density has a maximum there.", "The values leave out spin–orbit coupling."], "structure": {"cell": {"a": 5.391, "b": 9.332, "c": 5.421, "beta": 109.35}, "sites": [["Sc", "2a", 0, 0, 0], ["Sc", "4g", 0, 0.3321, 0], ["Hf", "2d", 0, 0.5, 0.5], ["Ti", "4h", 0, 0.1659, 0.5], ["N", "4i", 0.2421, 0, 0.7396], ["N", "8j", 0.249, 0.3313, 0.7405]], "relaxed_in": "r²SCAN", "starting_structure": "a calculated one from the Alexandria database"}, "values": {"mean_charges_e": {"Sc": 1.79, "Hf": 2.23, "Ti": 1.87, "N": -1.89}, "mean_basin_volumes_Å3": {"Sc": 8.6, "Hf": 10.3, "Ti": 8.1, "N": 12.7}}, "ground_state": {"method": "r²SCAN", "program": "our DFT code", "energy_above_hull_meV_per_atom": 28, "magnetic_order": "none"}, "run_times": {"this_property": ["Our DFT code, r²SCAN single point with Bader charges (12 atoms, 9×9×9 k-mesh): 13 s on 16 vCPUs (AMD EPYC)."]}}